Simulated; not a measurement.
{"formula": "RhTi6N4", "space_group": "Cmcm", "property": "band gap", "method": {"name": "HSE06, without phonons or spin–orbit coupling", "program": "dft", "known_error": "In our tests HSE06 closed several narrow gaps, of up to 0.3 eV, and an optical one of 0.75 eV. A zero can also be false where the real crystal has a lower symmetry."}, "notes": ["The calculation keeps the crystal's symmetry, so it could miss a gap that needs orbitals or charges to order, or atoms to pair."], "structure": {"cell": {"a": 3.01, "b": 10.268, "c": 16.006}, "sites": [["Rh", "4c", 0, 0.1656, 0.25], ["Ti", "4a", 0, 0, 0], ["Ti", "4c", 0, 0.8566, 0.25], ["Ti", "8f", 0, 0.2778, 0.0784], ["Ti", "8f", 0, 0.4618, 0.6488], ["N", "8f", 0, 0.0929, 0.62], ["N", "8f", 0, 0.3626, 0.5392]], "relaxed_in": "r²SCAN", "starting_structure": "a calculated one from the Alexandria database"}, "values": {"band_gap_eV": 0.0}, "ground_state": {"method": "r²SCAN", "program": "dft", "energy_above_hull_meV_per_atom": 28, "band_gap_eV": 0.0, "magnetic_order": "none"}, "run_times": {"this_property": ["HSE06 single point with band energies (22 atoms, 54 k-points, bands at 14 k-points): 1.8 min on 16 vCPUs (Intel Xeon).", "HSE06 single point (22 atoms, 54 k-points): 64 s on 16 vCPUs (Intel Xeon).", "Together these used 46 vCPU-minutes."]}}